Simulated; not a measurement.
{"film": "amorphous In–Ga–Zn oxide (In:Ga:Zn = 1:4:1)", "defect": "one added H", "series": "Added H atoms in amorphous In–Ga–Zn oxide (In:Ga:Zn = 1:4:1), from site to site", "method": "Plane-wave PAW DFT in our DFT code, at the one k-point (¼, ¼, ¼) and at the film's own fixed lattice. r²SCAN found the structures, with the middle of a smooth cutoff at 330 eV in the searches and then at 540 eV. HSE06, DD-PBE0 and HISS are single points at those structures, at 510 eV. DD-PBE0 has 1/ε∞ = 0.294 of exact exchange, by the film's calculated ε∞, and HISS is a double range-separated hybrid. An even number of electrons was relaxed without spin, and then tested for a lower magnetic state in r²SCAN, but in the hybrids only at saddles with a narrow gap. \"HSE06, relaxed\" is no single point, but has each structure converged again in HSE06. At each charge DFT relaxed starting structures about the site, and for a full shell that stayed there a learned potential proposed more. The lowest form at the site was taken, which needn't be the lowest in the cell. Where hops were searched, it then settled, step by step, into any lower minimum that it reaches with its electrons kept, either over less than 0.2 eV or, if that minimum is no hop away, by a way no higher than its lowest hop. Values are for the settled form unless they say otherwise. H was searched throughout one sphere, of radius 3.5 Å about an O, so its forms lie at different places. At +1 it's a hydroxyl. At −1 it was searched as H⁻ on metal, and separately as a hydroxyl beside two electrons that metals trap within 4.2 Å of the H, and a level takes the lower of those in each method unless it says otherwise. That second search mostly began by drawing two metals together as the O between them made way. It had no learned potential, hops or settling, so how fast its form arises is unknown, and charge 0 wasn't started from it. A hop moves an O or H by over 1.5 Å to another site, or changes what an H is bonded to. It keeps any trapped electrons at every minimum and saddle on its way, and in r²SCAN has a barrier back of at least 0.15 eV. Its barrier is r²SCAN's highest saddle over the start, with no zero-point energy or correction for images. Where it has several, those within 0.1 eV of that one were tested too, and some lower ones, as where its prefactor is large. Its rate adds the waiting time over any of them that lengthens the wait by a quarter or more in some method. An untested one may still be the slowest. A rate is along that one way, and counts no time in any minimum but the start. A hop's end may fall further. A single hop may be undone, so these aren't the activation energies of diffusion. Climbing-image nudged elastic bands (NEBs) ran towards the likeliest neighbouring minima. A saddle was sought at each hump, and any that converged was relaxed down both sides, until saddles, or NEBs with no hump, joined the two ends, or a few rounds had run. The lowest hops found are given, with each sort of end in turn. Rates are from harmonic transition-state theory with quantum modes and no thermal expansion, times Skodje and Truhlar's tunnelling factor for a parabolic barrier. A prefactor is one saddle's rate divided by exp(−barrier/kT), so it includes the zero-point energy, which the barrier leaves out. Every method's rate has r²SCAN's prefactor, in which any other mode within 15 cm⁻¹ of zero counts as 15. The modes are the whole cell's, at the lower cutoff. Structures and charges are r²SCAN's. In, Ga and Zn count as bonded to O within 2.65, 2.35 and 2.5 Å, and to H within 2.45, 2.2 and 2.25. A bond to O is broken or made if it passes that by 0.15 Å on both sides. Coordinates are in Å from the O, the vacant site, the H or the middle of two H.", "film's_making": "The film is modelled by 8 cubic, periodic and stoichiometric cells of 174 atoms, with no surface and no hydrogen of their own. A learned potential cooled each from a melt, at 10 K/ps from 1,900 to 700 K, at no pressure. r²SCAN relaxed the cells to zero pressure, though a cube keeps a shear stress of about 1 GPa, and aged them: it put a vacancy (neutral, and +2) or a proton at each O, or a hydride beside each metal atom, relaxed, undid that and relaxed again, and kept any form that was over 0.04 eV lower with no O–O or metal–metal bond. A wider search can still find lower ones. A sputtered or ALD film isn't made so, and its structure may differ.", "known_errors": "At 34 sites r²SCAN's search was repeated with twice the effort and another seed. Of their 50 lowest barriers, 37 stayed within 0.05 eV. The rest moved by a median of 24%, and three several-fold, mostly as the defect began in another form. At the full cutoff and with opposite finite differences, 12 hops' r²SCAN prefactors moved by 0.08 of a decade (root mean square; 20%), but the harmonic approximation itself wasn't tested. Converged again in cells eight times as large, in r²SCAN at the lower cutoff, 61 barriers moved by 0.10 eV (root mean square; 12% of their mean), and most where the defect rearranges the film widely. Nine more had saddles whose filled level lay over r²SCAN's conduction edge or within 0.3 eV of it, and at least four of those ionised. Even with their electrons kept at the defect, the nine fell by 25% on average (17% in HSE06 at those structures), and two by over 75%. At the same structures, 31 r²SCAN barriers differed in VASP by 0.05 eV (root mean square; 6%). Against the RPA at the same structures, 36 barriers of defects with H were on average 12% lower in r²SCAN, and 7 to 8% in HSE06 and DD-PBE0, while HISS's scattered by 12%. For 24 of bare vacancies, the root mean square difference was 5% in HSE06 and DD-PBE0, 10% in r²SCAN and 14% in HISS. ", "lab_check": "We found no measurement of single hops in a film, or of H⁻'s, so only H⁺'s long-range diffusion was tested. For H⁺ in crystalline In₂O₃, HSE06's diffusivity at 450 °C was 6 times the measured one, within our bar of 30 times, but its activation energy was 44% (0.21 eV) too high, which misses our bar of 25%. In amorphous InGaZnO₄, HSE06's diffusivity (a geometric mean of eight cells) was off from four measured ones by a factor of 12 (from the logarithms' root mean square), within the bar of 30, being about 12 times too low at 100 °C and 19 times too high at 400. Its activation energy was 54% (0.44 eV) over the slope through those four, which misses the bar of 25%, and the other methods' were 46 to 68% over. The search was widened after the first comparison, in which HSE06 had a factor of 14 and 61%. The four are from one study, by way of a later paper's figure, of films rich in H whose ratio we took to be 1:1:1, and don't lie on one line: deuterium's slope up to 200 °C is 0.89 eV, and H's from 300 °C is 1.29. In crystalline ZnO, where we set no bar as measured slopes disagree, HSE06's diffusivity at 300 °C was about 85 times two measured ones, which traps may lower. Models of films' anneals and transistors' drift that were built on like calculations have missed their tests against measurements.", "cell": {"atoms": "In12 Ga48 Zn12 O102", "side_Å": 12.82, "film's_density_g/cm³": 5.53}, "site": "cell 2, site 164, an O that was chosen at random, apart from its cell's others", "charges": [{"charge": "+1", "start": {"hydrogen_is": "a hydroxyl", "hydrogen": [{"nearest_O_Å": 0.989, "next_O_Å": 1.71, "between_those_O_Å": 2.61, "nearest_O's_metals": "Ga at 2.01 Å (5 O), Ga at 2.12 Å (6 O), In at 2.26 Å (5 O)", "Bader_charge_e": 0.61}]}, "search": "18 relaxations at neighbouring places, 25 NEBs and 28 saddles", "hops": [{"hop": "the proton moves to another O", "saddles_on_the_way": 1, "H_moves_Å": [1.73], "film's_change": {"furthest_move": "O by 0.27 Å"}, "saddle": {"its_unstable_mode_moves_most": "H", "hydrogen": [{"nearest_O_Å": 1.173, "next_O_Å": 1.29, "between_those_O_Å": 2.43, "nearest_O's_metals": "In at 2.10 Å (4 O), In at 2.11 Å (5 O), In at 2.42 Å (6 O)", "Bader_charge_e": 0.62}], "atoms_within_3.5_Å_of_the_moving_H_xyz": "H 0.00 0.00 0.00; O -0.67 -0.92 0.30; O 1.01 0.80 -0.09; In 0.30 -0.89 2.16; Ga 2.04 -0.09 -1.40; O 0.70 -1.21 -2.34; In -0.51 -2.50 -1.08; O -2.42 0.12 -1.45; Ga -1.61 1.81 -1.63; O -0.66 2.88 -0.49; Ga 1.94 1.67 1.60; Ga 1.10 2.62 -1.17; O 0.18 1.89 2.43; O 0.00 1.58 -2.67; O 2.80 -1.35 -0.23; In -3.09 -0.94 0.26; O -1.59 -0.57 2.89; O 1.98 0.08 2.72", "imaginary_wavenumber_cm⁻¹": 819}, "end": {"hydrogen_is": "a hydroxyl", "hydrogen": [{"nearest_O_Å": 0.977, "next_O_Å": 2.05, "between_those_O_Å": 2.71, "nearest_O's_metals": "In at 2.15 Å (5 O), In at 2.19 Å (5 O), In at 2.27 Å (6 O)", "Bader_charge_e": 0.6}]}, "end_over_the_start_eV": {"r²SCAN": 0.37, "HSE06": 0.39, "DD-PBE0": 0.4, "HISS": 0.45, "HSE06, relaxed": 0.39}, "barrier_eV": {"r²SCAN": 0.57, "HSE06": 0.57, "DD-PBE0": 0.59, "HISS": 0.65, "HSE06, relaxed": 0.57}, "barrier's_range_across_methods": {"eV": 0.08, "percent_of_their_mean": 13}, "zero-point_change_eV": -0.13, "rates": {"100 °C": {"prefactor_THz": 530.0, "log10_of_the_rate_per_second": {"r²SCAN": 7.1, "HSE06": 7.0, "DD-PBE0": 6.7, "HISS": 6.0, "HSE06, relaxed": 7.0}, "range_in_decades": 1.1, "H's_rate_over_D's": 3.9}, "250 °C": {"prefactor_THz": 170.0, "log10_of_the_rate_per_second": {"r²SCAN": 8.8, "HSE06": 8.7, "DD-PBE0": 8.5, "HISS": 8.0, "HSE06, relaxed": 8.7}, "range_in_decades": 0.8, "H's_rate_over_D's": 2.7}, "400 °C": {"prefactor_THz": 95.0, "log10_of_the_rate_per_second": {"r²SCAN": 9.7, "HSE06": 9.7, "DD-PBE0": 9.5, "HISS": 9.1, "HSE06, relaxed": 9.7}, "range_in_decades": 0.6, "H's_rate_over_D's": 2.2}}}, {"hop": "the proton moves to another O", "saddles_on_the_way": 1, "H_moves_Å": [3.04], "film's_change": {"furthest_move": "In by 0.54 Å", "move_over_0.5_Å": "1 In", "bonds_made": "1 Ga–O"}, "saddle": {"its_unstable_mode_moves_most": "H", "hydrogen": [{"nearest_O_Å": 0.967, "next_O_Å": 2.06, "between_those_O_Å": 2.89, "nearest_O's_metals": "Ga at 1.84 Å (4 O), Ga at 1.96 Å (6 O)", "Bader_charge_e": 0.62}], "atoms_within_3.5_Å_of_the_moving_H_xyz": "H 0.00 0.00 0.00; O 0.58 -0.30 -0.71; O -1.23 -0.66 1.52; Ga -0.28 -1.41 -1.90; O -1.66 1.59 -0.67; In 0.21 0.56 2.42; Ga 2.49 -0.48 -1.10; O 1.62 1.87 1.67; Ga -0.51 2.64 -1.58; O 1.72 -0.86 2.49; O 2.42 -2.24 0.03; O -1.53 -0.51 -2.89; Ga -3.03 -0.76 1.13; O 0.24 1.69 -2.97; Zn -2.27 2.45 0.92; O 1.40 -1.60 -2.74; Zn -2.91 0.54 -1.81; O -0.84 2.46 2.31", "imaginary_wavenumber_cm⁻¹": 505}, "end": {"hydrogen_is": "a hydroxyl", "hydrogen": [{"nearest_O_Å": 0.992, "next_O_Å": 1.8, "between_those_O_Å": 2.74, "nearest_O's_metals": "Ga at 1.90 Å (4 O), Ga at 2.03 Å (6 O), In at 2.60 Å (6 O)", "Bader_charge_e": 0.61}]}, "end_over_the_start_eV": {"r²SCAN": 0.23, "HSE06": 0.27, "DD-PBE0": 0.29, "HISS": 0.39, "HSE06, relaxed": 0.26}, "barrier_eV": {"r²SCAN": 0.6, "HSE06": 0.64, "DD-PBE0": 0.66, "HISS": 0.74, "HSE06, relaxed": 0.65}, "barrier's_range_across_methods": {"eV": 0.14, "percent_of_their_mean": 21}, "zero-point_change_eV": -0.07, "rates": {"100 °C": {"prefactor_THz": 72.0, "log10_of_the_rate_per_second": {"r²SCAN": 5.7, "HSE06": 5.2, "DD-PBE0": 4.9, "HISS": 3.8, "HSE06, relaxed": 5.1}, "range_in_decades": 1.9, "H's_rate_over_D's": 1.6}, "250 °C": {"prefactor_THz": 54.0, "log10_of_the_rate_per_second": {"r²SCAN": 7.9, "HSE06": 7.5, "DD-PBE0": 7.3, "HISS": 6.6, "HSE06, relaxed": 7.5}, "range_in_decades": 1.4, "H's_rate_over_D's": 1.4}, "400 °C": {"prefactor_THz": 49.0, "log10_of_the_rate_per_second": {"r²SCAN": 9.2, "HSE06": 8.9, "DD-PBE0": 8.7, "HISS": 8.1, "HSE06, relaxed": 8.8}, "range_in_decades": 1.1, "H's_rate_over_D's": 1.4}}}, {"hop": "the proton moves to another O", "saddles_on_the_way": 1, "H_moves_Å": [1.92], "film's_change": {"furthest_move": "In by 0.41 Å", "bonds_made": "1 In–O"}, "saddle": {"its_unstable_mode_moves_most": "H", "hydrogen": [{"nearest_O_Å": 1.214, "next_O_Å": 1.3, "between_those_O_Å": 2.4, "nearest_O's_metals": "Ga at 2.03 Å (5 O), Ga at 2.07 Å (6 O), In at 2.22 Å (5 O)", "Bader_charge_e": 0.59}], "atoms_within_3.5_Å_of_the_moving_H_xyz": "H 0.00 0.00 0.00; O 0.71 -0.68 -0.72; O -0.04 0.70 1.09; Ga 1.86 0.41 0.62; O -0.81 1.46 -1.58; In 0.21 -2.24 0.77; In -1.42 2.24 0.32; O 1.66 -1.11 1.86; Ga 0.91 1.44 -2.28; O -1.28 -1.49 2.07; O 2.07 1.96 -0.70; Ga -0.35 0.08 3.00; O -2.93 0.89 0.48; O -1.33 -2.76 -0.50; Ga 1.62 -1.42 -2.38; Ga -1.80 0.40 -2.71", "imaginary_wavenumber_cm⁻¹": 1341}, "end": {"hydrogen_is": "a hydroxyl", "hydrogen": [{"nearest_O_Å": 0.969, "next_O_Å": 2.14, "between_those_O_Å": 2.67, "nearest_O's_metals": "Ga at 2.05 Å (5 O), Ga at 2.08 Å (6 O), In at 2.37 Å (6 O)", "Bader_charge_e": 0.57}]}, "end_over_the_start_eV": {"r²SCAN": 0.17, "HSE06": 0.18, "DD-PBE0": 0.19, "HISS": 0.23, "HSE06, relaxed": 0.18}, "barrier_eV": {"r²SCAN": 1.01, "HSE06": 1.09, "DD-PBE0": 1.13, "HISS": 1.27, "HSE06, relaxed": 1.09}, "barrier's_range_across_methods": {"eV": 0.26, "percent_of_their_mean": 23}, "zero-point_change_eV": -0.16, "rates": {"100 °C": {"prefactor_THz": 8200.0, "log10_of_the_rate_per_second": {"r²SCAN": 2.3, "HSE06": 1.2, "DD-PBE0": 0.6, "HISS": -1.2, "HSE06, relaxed": 1.2}, "range_in_decades": 3.5, "H's_rate_over_D's": 8.4}, "250 °C": {"prefactor_THz": 1100.0, "log10_of_the_rate_per_second": {"r²SCAN": 5.3, "HSE06": 4.6, "DD-PBE0": 4.1, "HISS": 2.8, "HSE06, relaxed": 4.6}, "range_in_decades": 2.5, "H's_rate_over_D's": 3.5}, "400 °C": {"prefactor_THz": 460.0, "log10_of_the_rate_per_second": {"r²SCAN": 7.1, "HSE06": 6.5, "DD-PBE0": 6.2, "HISS": 5.2, "HSE06, relaxed": 6.5}, "range_in_decades": 1.9, "H's_rate_over_D's": 2.6}}}]}, {"charge": "−1", "start": {"hydrogen_is": "H on metal", "hydrogen": [{"nearest_O_Å": 2.222, "its_metals": "Ga at 1.55 Å (3 O), Zn at 1.71 Å (4 O)", "Bader_charge_e": -0.41}]}, "search": "22 relaxations at neighbouring places, 13 NEBs and 19 saddles", "ionising": "It can give electrons to the conduction band, as it becomes a hydroxyl. In r²SCAN the lowest such way found has its top 1.69 eV over the start. That is only an upper bound, and has no rate, since the band lies well over its true edge at this k-point.", "hops": [{"hop": "from H on metal to a hydroxyl", "saddles_on_the_way": 1, "H_moves_Å": [1.32], "film's_change": {"furthest_move": "O by 0.46 Å"}, "saddle": {"its_unstable_mode_moves_most": "H", "hydrogen": [{"nearest_O_Å": 1.338, "next_O_Å": 2.74, "between_those_O_Å": 3.73, "nearest_O's_metals": "Ga at 1.81 Å (4 O), In at 2.13 Å (5 O), Zn at 2.32 Å (4 O)", "its_metals": "Ga at 1.75 Å (3 O), Zn at 1.81 Å (4 O)", "Bader_charge_e": 0.01}], "atoms_within_3.5_Å_of_the_moving_H_xyz": "H 0.00 0.00 0.00; O -0.63 1.13 -0.33; Ga 0.56 -1.41 0.86; Zn 1.63 0.63 -0.48; Ga -1.49 1.69 1.16; O -1.06 -2.36 0.90; O 1.58 0.48 -2.42; O 0.90 -0.89 2.70; O 0.59 -2.04 -2.35; In -2.02 1.52 -1.91; O -2.08 0.49 2.39; O 1.62 -2.82 0.21; O 3.26 -0.40 0.06; O 2.10 2.58 0.00", "imaginary_wavenumber_cm⁻¹": 1005}, "end": {"hydrogen_is": "a hydroxyl", "hydrogen": [{"nearest_O_Å": 0.98, "next_O_Å": 2.74, "between_those_O_Å": 3.6, "nearest_O's_metals": "Ga at 1.84 Å (4 O), In at 2.15 Å (5 O)", "Bader_charge_e": 0.56}], "trapped_electrons": {"of_the_highest_filled_level": "Ga with 3 O has 22% (and gains 0.77 e), Zn with 3 O has 17% (and gains 0.34 e)", "closest_of_those_metals": "Ga–Zn at 2.45 Å, against 3.54 in the perfect film"}}, "end_over_the_start_eV": {"r²SCAN": 0.15, "HSE06": 0.09, "DD-PBE0": 0.14, "HISS": 0.29, "HSE06, relaxed": 0.09}, "barrier_eV": {"r²SCAN": 0.56, "HSE06": 0.57, "DD-PBE0": 0.62, "HISS": 0.78, "HSE06, relaxed": 0.57}, "barrier's_range_across_methods": {"eV": 0.21, "percent_of_their_mean": 35}, "zero-point_change_eV": -0.11, "rates": {"100 °C": {"prefactor_THz": 250.0, "log10_of_the_rate_per_second": {"r²SCAN": 6.8, "HSE06": 6.7, "DD-PBE0": 6.0, "HISS": 3.9, "HSE06, relaxed": 6.7}, "range_in_decades": 2.9, "H's_rate_over_D's": 3.5}, "250 °C": {"prefactor_THz": 84.0, "log10_of_the_rate_per_second": {"r²SCAN": 8.5, "HSE06": 8.4, "DD-PBE0": 7.9, "HISS": 6.4, "HSE06, relaxed": 8.4}, "range_in_decades": 2.1, "H's_rate_over_D's": 2.3}, "400 °C": {"prefactor_THz": 52.0, "log10_of_the_rate_per_second": {"r²SCAN": 9.5, "HSE06": 9.4, "DD-PBE0": 9.0, "HISS": 7.9, "HSE06, relaxed": 9.4}, "range_in_decades": 1.6, "H's_rate_over_D's": 1.9}}}, {"hop": "H moves among the metals", "saddles_on_the_way": 2, "H_moves_Å": [3.53], "film's_change": {"furthest_move": "Ga by 0.71 Å", "move_over_0.5_Å": "1 Ga", "bonds_broken": "1 Zn–O", "bonds_made": "2 Ga–O"}, "saddle": {"its_unstable_mode_moves_most": "H", "hydrogen": [{"nearest_O_Å": 2.326, "its_metals": "Ga at 1.79 Å (4 O)", "Bader_charge_e": -0.45}], "atoms_within_3.5_Å_of_the_moving_H_xyz": "H 0.00 0.00 0.00; Ga 0.71 1.58 0.45; Ga -0.33 -1.93 1.11; O -0.01 1.04 2.08; O 1.27 -2.20 0.15; O 1.88 1.41 -0.98; O -1.59 1.14 -1.80; O -2.07 -1.28 1.20; In -2.87 -0.25 -0.50; In 0.32 1.82 -2.48; O -0.31 3.11 -0.45; Ga 1.30 0.06 2.88; O -2.80 1.52 0.62; O 0.45 -1.60 2.83; O 2.89 -0.16 1.79; Ga 2.87 -1.72 0.82; Ga -2.13 2.66 -0.70", "imaginary_wavenumber_cm⁻¹": 197}, "end": {"hydrogen_is": "H on metal", "hydrogen": [{"nearest_O_Å": 2.402, "its_metals": "Ga at 1.63 Å (4 O), In at 2.12 Å (6 O)", "Bader_charge_e": -0.44}]}, "end_over_the_start_eV": {"r²SCAN": 0.53, "HSE06": 0.56, "DD-PBE0": 0.59, "HISS": 0.67, "HSE06, relaxed": 0.56}, "barrier_eV": {"r²SCAN": 1.53, "HSE06": 1.64, "DD-PBE0": 1.7, "HISS": 1.84, "HSE06, relaxed": 1.64}, "barrier's_range_across_methods": {"eV": 0.32, "percent_of_their_mean": 19}, "zero-point_change_eV": -0.1, "other_saddles_that_slow_it": [{"over_r²SCAN's_highest_eV": {"r²SCAN": -0.02, "HSE06": -0.01, "DD-PBE0": -0.02, "HISS": -0.02}, "imaginary_wavenumber_cm⁻¹": 134, "zero-point_change_eV": -0.07, "prefactor_THz": {"100 °C": 11.0, "250 °C": 6.8, "400 °C": 5.3}}], "rates": {"100 °C": {"prefactor_THz": 230.0, "log10_of_the_rate_per_second": {"r²SCAN": -7.3, "HSE06": -9.0, "DD-PBE0": -9.6, "HISS": -11.6, "HSE06, relaxed": -9.0}, "range_in_decades": 4.4, "H's_rate_over_D's": 1.6}, "250 °C": {"prefactor_THz": 110.0, "log10_of_the_rate_per_second": {"r²SCAN": -1.7, "HSE06": -2.9, "DD-PBE0": -3.3, "HISS": -4.8, "HSE06, relaxed": -2.9}, "range_in_decades": 3.1, "H's_rate_over_D's": 1.4}, "400 °C": {"prefactor_THz": 82.0, "log10_of_the_rate_per_second": {"r²SCAN": 1.4, "HSE06": 0.5, "DD-PBE0": 0.1, "HISS": -1.0, "HSE06, relaxed": 0.5}, "range_in_decades": 2.4, "H's_rate_over_D's": 1.3}}, "notes": ["Its rates, and H's over D's (in r²SCAN), count the other saddle given too, while the barrier and the prefactor beside them are those of r²SCAN's highest alone. A height over it is from single points at both saddles, as the search left them, with spin tested only at a narrow gap. Relaxed HSE06 takes HSE06's."]}]}], "note_on_the_runs": "A run of rough relaxations has up to four, with the time of all and the steps of the longest.", "run_times": ["rough r²SCAN relaxations of a search, in our DFT code, 11 runs (175 atoms): 127 to 564 s each on 8 vCPUs (AMD EPYC, Intel Xeon).", "rough r²SCAN bands, with their saddles and descents, in our DFT code, 38 runs (175 atoms): 136 to 3,307 s each on 8 vCPUs (AMD EPYC, Intel Xeon).", "r²SCAN saddle search and single point, in our DFT code, 6 runs (175 atoms): 186 to 651 s each on 8 vCPUs (AMD EPYC).", "single points in HSE06, DD-PBE0, HISS, with the search for lower states, in our DFT code, 10 runs (175 atoms): 40 to 67 s each on one H100.", "HSE06 saddle search and single point, in our DFT code, 5 runs (175 atoms): 30 to 31 s each on one H100.", "r²SCAN relaxation and single point, in our DFT code, 5 runs (175 atoms): 150 to 395 s each on 8 vCPUs (AMD EPYC, Intel Xeon).", "HSE06 relaxation and single point, in our DFT code, 5 runs (175 atoms): 23 to 30 s each on one H100.", "the whole cell's rough r²SCAN force constants, by finite differences, in our DFT code, 8 runs (175 atoms): 191 to 247 s each on one H100.", "single points in r²SCAN, HSE06, DD-PBE0, HISS, with the search for lower states, in our DFT code, 2 runs (175 atoms): 41 s each on one H100."]}